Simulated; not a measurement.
{"formula": "Ba2Sr4Ca5", "space_group": "C2/m", "property": "plasma frequency and Fermi velocity", "method": {"name": "r²SCAN", "program": "The DFT code and BoltzTraP2 26.3.1", "known_error": "In our tests on 28 metals, its plasma frequencies missed the measured ones by 13% in the median and were mostly too high, most of all in the magnets Fe and FeSn, at 1.7 and 2.6 times the measured."}, "notes": ["BoltzTraP2 interpolated the bands from 1944 irreducible k-points. The sums over the Fermi surface are at 300 K, without spin–orbit coupling. The plasma frequency is Drude's, unscreened. All electrons are taken to have one mean free path λ, which isn't calculated. Correlations that make electrons heavier are left out."], "caution": "The crystal's structure or ground state is in some doubt; see the notes after the results.", "structure": {"cell": {"a": 13.46, "b": 8.048, "c": 10.956, "beta": 95.5}, "sites": [["Ba", "4i", 0.1317, 0, 0.6533], ["Sr", "4i", 0.3349, 0, 0.0515], ["Sr", "4i", 0.3604, 0, 0.4162], ["Ca", "2a", 0, 0, 0], ["Ca", "8j", 0.1074, 0.2537, 0.2695]], "relaxed_in": "r²SCAN", "starting_structure": "a calculated one from the Alexandria database"}, "values": {"plasma_frequency_eV": 1.32, "rms_fermi_velocity_1e5_m_per_s": 2.02, "resistivity_times_mean_free_path_1e-16_ohm_m2": 62.5, "lowest_plasma_frequency_eV": 1.03, "highest_plasma_frequency_eV": 1.65, "resistivity_times_mean_free_path_along_best_axis_1e-16_ohm_m2": 41.7, "resistivity_times_mean_free_path_along_worst_axis_1e-16_ohm_m2": 96.6}, "ground_state": {"method": "r²SCAN", "program": "dft", "energy_above_hull_meV_per_atom": 68, "magnetic_order": "none", "kind_of_order_is_decided_in_this_method": false}, "notes_on_the_results": {"notes": ["The plasma frequency is 1.65 eV at 10° from the normal to the ab plane, 1.20 along b and 1.03 at 10° from a, with a root mean square of 1.32. On their own k-mesh, these sums have 0.87 states per eV and atom at the Fermi level.", "The resistivity times λ is 41.7 × 10⁻¹⁶ Ω m² at 12° from the normal to the ab plane, 73.2 along b and 96.6 at 12° from a, with a harmonic mean of 62.5.", "The remaining notes are on the crystal's structure and ground state.", "No moments are counted, by the atomic spheres and the net moment, but the run that gives the ground state's energy is spin-polarised, which the real crystal may not be. Its spin density's absolute value adds up to 0.51 μB per atom. Other results here may be for a state without spin. A rougher run with a net moment of 1 μB held in the primitive cell lay 28 meV per atom lower, so a state with moments probably lies lower."]}, "run_times": {"this_property": ["r²SCAN single point with band energies, 22 runs (11 atoms): from 12 s (75 k-points, bands at 43 k-points) to 4.5 min (160 k-points, bands at 774 k-points, spin-polarised) on 16 vCPUs, summing to 32 min.", "BoltzTraP2, band interpolation and Boltzmann transport, 5 runs (11 atoms): from 4 s (18 bands, 43 irreducible k-points) to 18 s (20 bands, 1,944 irreducible k-points) on 4 vCPUs (Intel Xeon), summing to 37 s.", "Together these used 8.5 vCPU-hours."]}}